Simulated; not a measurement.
{"material": "amorphous Si₇₈La₂₂ oxynitride with 16% N", "family": "silicate glasses and oxynitrides", "design": {"base": "Si", "second": "La", "second_percent": 22, "third": null, "third_percent": 0, "fourth": null, "fourth_percent": 0, "nitrogen": 16}, "nominal_atomic_percent": {"La": 8.0, "N": 10.18, "O": 53.45, "Si": 28.36}, "method": "One cell of this glass, which learned potentials quenched from the melt and DFT then relaxed. One cell's values scatter about the glass's. Springs kept the hot anions from pairing. So fast a quench leaves more disorder than a real glass has, and the composition may really crystallise or unmix. VASP then calculated the cells in r²SCAN+rVV10 at one k-point, without spin. A cell counts as relaxed if no force is over 0.15 eV/Å. A learned potential proposes how the ions follow a strain or a field, and directions in which it slides are pinned. That can leave one cell's modulus a fifth too high. The moduli are Voigt's averages, an upper bound. Neighbours are counted within 1.32 times the cation's usual distance to its three nearest anions, and their means are over the cations. The mean bond length averages each kind of bond's median. The formation energy is from the elements' crystals and molecules, whose runs had their own cutoff and k-meshes, with no correction. The electrons' responses are plain r²SCAN's. The spectrum is of independent electrons on a finer mesh, with the empty bands raised by HSE06's shift. Tauc's line is fitted where α is 30,000 to 200,000 per cm, and no gap is given where it ends well below the cells' lowest transitions. The index is at 633 nm, from ε∞ in a finite field, with that spectrum's dispersion.", "check_against_measurements": {"summary": "Against measurements on dense films and bulk glasses of oxides and oxynitrides, this method's mean error, and its root-mean-square error in a change, were: density 1% low and 5% (45 cases); Young's modulus 18% low and 21% (29 cases); index 1% high and 3% (34 cases); dielectric constant κ 3% low and 37% (76 cases); Tauc gap 13% low and 23% (31 cases, and 1 with no value). Over amorphous materials of all sorts, they were 1% high and 2% for 50 bond lengths, and 1% high and 13% for 53 coordination numbers. No formation energy or thermal conductivity was compared.", "properties": {"density": {"bar": "met", "least_change_taken_as_resolved": "12%"}, "Young's modulus": {"bar": "missed, with an error in a change of 21% (23% among films), against a bar of 11% and 64% for predicting no change", "least_change_taken_as_resolved": "26%"}, "refractive index": {"bar": "missed, with an error in a change of 4.1% among films, against a bar of 3.5% and 19% for predicting no change", "least_change_taken_as_resolved": "7%"}, "dielectric constant κ": {"bar": "missed, with an error in a change of 37% (45% among films), against a bar of 15% and 90% for predicting no change", "least_change_taken_as_resolved": "45%"}, "Tauc gap": {"bar": "missed, with an error in a change of 23%, against a bar of 9% and 39% for predicting no change", "least_change_taken_as_resolved": "26%"}, "mean bond length": {"bar": "missed, with an error in a change of 2.7% among films, against a bar of 2% and 22% for predicting no change", "least_change_taken_as_resolved": "4%"}, "mean coordination number": {"bar": "missed, with an error in a change of 13% (15% among films), against a bar of 10% and 69% for predicting no change", "least_change_taken_as_resolved": "17%"}}}, "atoms_in_the_cell": {"La": 8, "N": 10, "O": 53, "Si": 28}, "density_g_per_cm3": 3.69, "youngs_modulus_gpa": 95.729, "mean_coordination": 4.556, "mean_bond_length_angstrom": 1.916, "formation_energy_ev_per_atom": -2.816, "bulk_modulus_gpa": 81.868, "shear_modulus_gpa": 36.675, "failures": [], "structure_from_the_learned_potential": {"cubic_cell_side_angstrom": 10.913, "positions_angstrom": {"La": [[1.27, 3.594, 5.181], [1.223, 8.404, 4.392], [9.528, 6.886, 6.282], [0.812, 3.616, 0.516], [2.993, 0.452, 1.653], [6.383, 2.498, 0.084], [7.23, 9.82, 5.262], [6.84, 10.111, 1.192]], "N": [[10.754, 8.353, 10.443], [2.798, 1.935, 3.977], [3.123, 4.57, 3.77], [3.169, 3.016, 1.379], [4.194, 10.065, 8.387], [2.651, 4.033, 9.862], [9.117, 3.404, 6.307], [7.811, 3.698, 2.731], [4.811, 0.179, 0.187], [3.162, 5.783, 1.047]], "O": [[8.465, 10.109, 3.108], [1.161, 10.705, 0.629], [7.858, 9.366, 9.739], [5.231, 2.73, 3.013], [5.074, 1.156, 6.507], [8.283, 1.654, 10.053], [2.555, 0.934, 9.462], [8.153, 4.87, 0.416], [0.44, 3.999, 2.789], [10.867, 8.992, 2.228], [9.459, 10.452, 0.253], [5.976, 8.061, 8.491], [1.461, 2.717, 7.859], [7.483, 1.31, 1.952], [6.362, 6.999, 4.793], [7.384, 5.489, 6.692], [0.753, 0.967, 5.315], [8.131, 8.404, 7.105], [6.639, 3.134, 7.609], [8.576, 8.291, 1.258], [9.836, 2.072, 1.234], [5.238, 4.37, 10.837], [4.718, 5.82, 6.516], [5.067, 1.693, 9.054], [4.205, 6.979, 3.139], [1.367, 6.458, 2.834], [7.202, 2.009, 4.783], [6.79, 6.207, 2.373], [10.752, 9.414, 5.98], [0.064, 1.703, 9.963], [2.29, 10.289, 3.698], [3.979, 3.323, 7.42], [0.326, 0.335, 7.828], [8.561, 7.086, 9.887], [2.277, 5.101, 7.246], [2.157, 8.385, 1.023], [5.038, 9.528, 5.693], [9.556, 5.827, 2.353], [2.484, 6.985, 5.495], [10.847, 5.567, 4.775], [1.889, 6.783, 9.875], [8.543, 4.599, 8.763], [10.534, 5.535, 10.267], [10.881, 6.916, 8.036], [4.158, 7.974, 10.34], [3.419, 7.527, 7.877], [9.553, 2.031, 3.858], [6.842, 10.484, 7.53], [2.871, 10.909, 6.185], [6.062, 4.392, 4.781], [9.434, 7.901, 4.032], [9.187, 0.65, 6.014], [6.08, 8.77, 2.905]], "Si": [[2.296, 0.58, 4.782], [3.217, 6.394, 6.755], [4.399, 10.56, 6.71], [3.682, 4.284, 0.268], [7.97, 4.037, 7.33], [2.666, 3.836, 8.246], [10.706, 0.051, 6.316], [8.787, 2.107, 5.326], [9.591, 1.092, 10.749], [4.429, 8.401, 8.773], [7.204, 9.117, 8.235], [3.585, 3.124, 3.064], [8.734, 2.202, 2.46], [5.239, 2.338, 7.569], [6.079, 5.694, 5.723], [9.057, 8.588, 10.582], [9.298, 8.812, 2.708], [0.332, 6.949, 9.569], [6.545, 3.198, 3.833], [4.154, 0.391, 9.57], [1.151, 1.356, 8.758], [5.815, 7.241, 3.24], [0.022, 5.501, 3.174], [8.882, 5.534, 10.03], [0.714, 9.189, 0.767], [8.052, 5.24, 2.027], [3.012, 5.894, 2.772], [2.898, 7.223, 0.135]]}}, "structure_relaxed_by_dft": {"cubic_cell_side_angstrom": 10.91, "positions_angstrom": {"La": [[1.255, 3.589, 5.187], [1.257, 8.41, 4.382], [9.528, 6.888, 6.282], [0.803, 3.626, 0.506], [2.997, 0.466, 1.658], [6.374, 2.511, 0.064], [7.236, 9.805, 5.23], [6.84, 10.109, 1.176]], "N": [[10.758, 8.357, 10.452], [2.782, 1.956, 3.995], [3.117, 4.578, 3.777], [3.174, 3.024, 1.387], [4.193, 10.051, 8.38], [2.641, 4.019, 9.871], [9.121, 3.383, 6.309], [7.811, 3.696, 2.739], [4.81, 0.176, 0.196], [3.168, 5.783, 1.056]], "O": [[8.473, 10.139, 3.101], [1.155, 10.709, 0.656], [7.851, 9.376, 9.723], [5.222, 2.714, 3.033], [5.074, 1.164, 6.49], [8.284, 1.683, 10.032], [2.553, 0.917, 9.462], [8.143, 4.874, 0.414], [0.429, 3.997, 2.769], [10.864, 8.982, 2.244], [9.449, 10.455, 0.236], [5.978, 8.051, 8.481], [1.462, 2.703, 7.852], [7.474, 1.315, 1.937], [6.361, 7.002, 4.794], [7.395, 5.488, 6.69], [0.753, 0.967, 5.326], [8.134, 8.422, 7.089], [6.638, 3.144, 7.619], [8.572, 8.304, 1.262], [9.831, 2.073, 1.227], [5.238, 4.379, 10.824], [4.721, 5.805, 6.515], [5.07, 1.669, 9.045], [4.198, 6.995, 3.142], [1.359, 6.464, 2.828], [7.203, 1.986, 4.777], [6.771, 6.202, 2.37], [10.78, 9.39, 5.968], [0.066, 1.699, 9.958], [2.315, 10.294, 3.702], [3.983, 3.318, 7.437], [0.321, 0.31, 7.835], [8.56, 7.105, 9.888], [2.277, 5.091, 7.247], [2.169, 8.384, 1.042], [5.03, 9.523, 5.665], [9.541, 5.838, 2.352], [2.485, 6.961, 5.478], [10.841, 5.563, 4.767], [1.89, 6.777, 9.886], [8.551, 4.614, 8.758], [10.527, 5.544, 10.276], [10.883, 6.906, 8.038], [4.161, 7.966, 10.334], [3.414, 7.511, 7.872], [9.557, 2.019, 3.856], [6.811, 10.487, 7.513], [2.877, 0.003, 6.191], [6.071, 4.389, 4.782], [9.371, 7.91, 4.045], [9.188, 0.623, 6.011], [6.088, 8.778, 2.9]], "Si": [[2.301, 0.591, 4.791], [3.218, 6.379, 6.747], [4.415, 10.557, 6.706], [3.681, 4.283, 0.273], [7.981, 4.031, 7.331], [2.663, 3.827, 8.251], [10.707, 0.03, 6.316], [8.788, 2.088, 5.329], [9.584, 1.103, 10.736], [4.426, 8.39, 8.763], [7.196, 9.121, 8.221], [3.581, 3.133, 3.077], [8.731, 2.199, 2.459], [5.247, 2.332, 7.568], [6.086, 5.69, 5.725], [9.062, 8.616, 10.577], [9.287, 8.819, 2.714], [0.336, 6.953, 9.573], [6.546, 3.187, 3.836], [4.154, 0.374, 9.569], [1.151, 1.339, 8.754], [5.81, 7.246, 3.242], [0.015, 5.503, 3.162], [8.873, 5.549, 10.029], [0.725, 9.182, 0.784], [8.037, 5.236, 2.029], [3.009, 5.897, 2.779], [2.905, 7.217, 0.147]]}}, "run_times": ["melt and quench on the learned potential PET-MAD-S 1.6 (with VASP's single points, to correct its pressure), 6 runs (99 atoms): 4,576 to 8,301 s each on 4 vCPUs (AMD EPYC, Intel Xeon).", "r²SCAN+rVV10 relaxation in VASP, 6 runs (99 atoms): 352 to 3,133 s each on 16 vCPUs (AMD EPYC, Intel Xeon).", "r²SCAN response to a field in VASP, 4 runs (99 atoms): 1,913 to 2,752 s each on 16 vCPUs (AMD EPYC).", "r²SCAN+rVV10 force constants in VASP, 4 runs (99 atoms): 773 to 916 s each on 16 vCPUs (AMD EPYC, Intel Xeon).", "r²SCAN+rVV10 elastic constants in VASP, 6 runs (99 atoms): 905 to 3,067 s each on 16 vCPUs (AMD EPYC, Intel Xeon).", "HSE06 levels in VASP, 4 runs (99 atoms): 237 to 408 s each on 16 vCPUs (AMD EPYC).", "r²SCAN optical spectrum in VASP, 4 runs (99 atoms): 468 to 1,262 s each on 16 vCPUs (AMD EPYC, Intel Xeon).", "r²SCAN response to a field in VASP (again, by damped steps, as the Born charges had missed their sum rule) (99 atoms): 3,582 s on 16 vCPUs (AMD EPYC)."]}